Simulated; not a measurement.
{"formula": "CuAgSb", "space_group": "I4/mmm", "property": "relaxed structure and formation energy", "method": {"name": "r²SCAN", "program": "dft", "known_error": "On compounds other than oxides and halides in our tests, it missed measured formation enthalpies by 0.06 eV per atom and volumes by 1.6% on average. Its competing phases and elements may have used any of our builds. Put on one zero, their energies agreed within 0.13 meV per atom in nine of ten, but about one magnetic run in fifty ended in another state."}, "notes": ["A learned potential took the relaxation's first steps, and DFT finished it. No distortion of lower symmetry was looked for, except any that an order of spins or orbitals brings, so the crystal may be unstable against one.", "The values with spin–orbit coupling rest on a further run, with no atom moved. All the others leave it out.", "The hull is built from a list of measured and predicted phases of these elements, in the same method. Most of those were relaxed by a learned potential and then loosely by DFT, which in a few left the potential's cell as it was.", "In our tests the cohesive energies of 22 transition metals missed by 0.4 eV per atom on average, and a compound carries its elements' errors in proportion.", "The states at the Fermi level are averaged over about 0.1 eV.", "The formation energy is relative to fcc Cu, fcc Ag and rhombohedral Sb.", "Our list of phases has no other structure of this formula, so none was compared."], "structure": {"cell": {"a": 4.236, "c": 12.622}, "sites": [["Cu", "4c", 0, 0.5, 0], ["Ag", "4e", 0, 0, 0.1336], ["Sb", "4e", 0, 0, 0.3616]], "relaxed_in": "r²SCAN", "before_relaxation": {"source": "a calculated one from the Alexandria database", "space_group": "I4/mmm", "cell": {"a": 4.273, "c": 12.752}, "sites": [["Cu", "4c", 0, 0.5, 0], ["Ag", "4e", 0, 0, 0.1347], ["Sb", "4e", 0, 0, 0.3606]]}}, "values": {"formation_energy_eV_per_atom": 0.074, "energy_above_hull_meV_per_atom": 74, "cohesive_energy_eV_per_atom": 3.03, "band_gap_eV": 0.0, "states_at_fermi_level_per_eV_per_atom": 0.36, "unenhanced_sommerfeld_coefficient_mJ_per_K2_per_mol_of_atoms": 0.86, "density_g_per_cm3": 8.6, "volume_Å3_per_atom": 18.87, "magnetic_order": "none", "formation_energy_with_spin_orbit_eV_per_atom": 0.076, "band_gap_with_spin_orbit_eV": 0.0, "states_at_fermi_level_with_spin_orbit_per_eV_per_atom": 0.37, "dimensions_of_bonding": 3, "is_polar": false, "nearest_neighbours_Å": {"Cu–Ag": 2.71, "Cu–Sb": 2.74}, "neighbours": {"Cu": "4 Ag at 2.71 Å, 4 Sb at 2.74 Å and 4 Cu at 2.99 Å [cuboctahedron]", "Ag": "4 Cu at 2.71 Å and 5 Sb (1 at 2.88 and 4 at 3.00 Å)", "Sb": "4 Cu at 2.74 Å and 5 Ag (1 at 2.88 and 4 at 3.00 Å)"}, "shortest_distances_of_other_pairs_Å": {"Ag–Ag": 3.37, "Sb–Sb": 3.49}, "lowest_mixture_of_other_formulas": [{"formula": "Ag", "share_of_atoms": 0.333}, {"formula": "Cu", "share_of_atoms": 0.333}, {"formula": "Sb", "share_of_atoms": 0.333}], "energy_above_that_mixture_meV_per_atom": 74}, "notes_on_the_results": {"notes": ["No lower state came from starting with parallel spins."]}, "run_times": {"relaxation_and_ground_state": ["The learned potential PET-MAD, first guess at the structure, which DFT may not use (6 atoms): 9 s on 4 vCPUs (AMD EPYC).", "r²SCAN single point, 5 runs (6 atoms): from 4 s (288 k-points, light settings) to 16 s (800 k-points) on 4 vCPUs (Intel Xeon), summing to 45 s.", "r²SCAN relaxation (6 atoms, 400 k-points, 6 steps): 14 s on 4 vCPUs (Intel Xeon).", "r²SCAN relaxation (6 atoms, 800 k-points, 4 steps): 7 s on 16 vCPUs (Intel Xeon).", "r²SCAN single point with band energies (6 atoms, 400 k-points, bands at 184 k-points): 24 s on 4 vCPUs (Intel Xeon).", "r²SCAN single point with density of states (6 atoms, 147 k-points, 1,176-point k-mesh for the density of states): 15 s on 4 vCPUs (Intel Xeon).", "r²SCAN+SOC single point with density of states (6 atoms, 147 k-points, 1,176-point k-mesh for the density of states): 20 s on 16 vCPUs (Intel Xeon).", "Together these used 14 vCPU-minutes."]}}